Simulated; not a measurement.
{"formula": "Rb2CaCd2O4", "space_group": "C2/m", "property": "spin–orbit splittings at the band edges", "method": {"name": "r²SCAN with spin–orbit coupling", "program": "dft", "known_error": "In our tests on 11 semiconductors with no atom heavier than tellurium, r²SCAN's split-off energies were typically 5% under the measured ones (in Carrier and Wei, arXiv:cond-mat/0403409), while its gaps are usually too narrow, and its spin splittings have had only one test against measurement (Sakano et al., arXiv:1205.3005)."}, "notes": ["The bands, and so the gap, were made self-consistent with spin–orbit coupling, with no atom moved.", "The crystal has an inversion, which with time reversal keeps every level twofold, so no band's spins are split.", "Coordinates of k are in the reciprocal axes of the conventional cell.", "The remaining notes are on the crystal's structure and ground state.", "The gap of an oxide of Zn, Cd, In or tetravalent Sn in r²SCAN is often half the real one."], "structure": {"cell": {"a": 13.093, "b": 3.683, "c": 9.131, "beta": 129.7}, "sites": [["Rb", "4i", 0.1753, 0, 0.7829], ["Ca", "2a", 0, 0, 0], ["Cd", "4i", 0.3706, 0, 0.6312], ["O", "4i", 0.2161, 0, 0.3262], ["O", "4i", 0.4389, 0, 0.1056]], "relaxed_in": "r²SCAN", "starting_structure": "a calculated one from the Alexandria database"}, "values": {"r²SCAN_gap_without_the_coupling_eV": 1.65, "r²SCAN_gap_with_the_coupling_eV": 1.65, "valence_top_at": "near k = (0.33, 0, 0.25)", "conduction_bottom_at": "Γ", "valence_spin_splitting_meV": 0, "valence_spin_splitting_coefficient_α_eV_Å": 0, "conduction_spin_splitting_meV": 0, "conduction_spin_splitting_coefficient_α_eV_Å": 0}, "ground_state": {"method": "r²SCAN", "program": "dft", "energy_above_hull_meV_per_atom": 29, "magnetic_order": "none"}, "notes_on_the_results": {"notes": ["Without the coupling, neither edge is a threefold level that lies clear of the other bands, so no split-off energy is given."]}, "run_times": {"this_property": ["r²SCAN+SOC single point with band energies (9 atoms, 60 k-points, with a search for the band edges over many further k-points): 7 s on 16 vCPUs (AMD EPYC)."]}}